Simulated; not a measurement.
{"formula": "La2MgPd3As4", "space_group": "P-4m2", "property": "Bader charges", "method": {"name": "r²SCAN, with Bader's analysis of the density", "program": "our DFT code", "known_error": "In our tests on over 100 crystals, our DFT code's and VASP's mean charges of an element differed by 0.01 e in the median, and by about 0.3 e at most, in perchlorates, where our DFT code's match a calculation with all the electrons."}, "notes": ["Sites are numbered by element in the order of the structure's list, and are given only where an element's atoms differ by 0.05 e or more.", "A Bader charge is not an oxidation state: in a salt it's usually smaller, and in an alloy it also counts how the atoms share the space.", "Our own script averages the atoms' charges, and gives any maximum of the density on a bond between two like atoms of a non-metal or metalloid to those atoms.", "Electrons between the atoms, as in an electride, count as an atom's unless the density has a maximum there."], "structure": {"cell": {"a": 4.395, "c": 10.523}, "sites": [["La", "2g", 0, 0.5, 0.2644], ["Mg", "1a", 0, 0, 0], ["Pd", "1b", 0.5, 0.5, 0], ["Pd", "2g", 0, 0.5, 0.6182], ["As", "1c", 0.5, 0.5, 0.5], ["As", "1d", 0, 0, 0.5], ["As", "2g", 0, 0.5, 0.8565]], "relaxed_in": "r²SCAN", "starting_structure": "a calculated one from the Alexandria database"}, "values": {"mean_charges_e": {"La": 1.63, "Mg": 1.61, "Pd": -0.55, "As": -0.81}, "charges_of_unlike_sites_e": {"Pd1": -0.64, "Pd2": -0.5, "As1": -0.32, "As2": -0.32, "As3": -1.29}, "mean_basin_volumes_Å3": {"La": 22.4, "Mg": 6.2, "Pd": 20.0, "As": 23.0}}, "ground_state": {"method": "r²SCAN", "program": "our DFT code", "energy_above_hull_meV_per_atom": 61, "magnetic_order": "none"}, "run_times": {"this_property": ["Our DFT code, r²SCAN single point with Bader charges (10 atoms, 432 k-points): 43 s on 4 vCPUs (AMD EPYC)."]}}